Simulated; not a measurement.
{"formula": "La3Y4S8", "space_group": "C2/m", "property": "surface energy and work function", "of": {"face": "(1 1 0)", "terminations": ["4 S, with LaY3 at 1.58 Å beneath it as cut", "La2Y, with 4 S at 1.72 Å beneath it as cut"]}, "method": {"name": "r²SCAN on a slab", "program": "dft", "known_error": "In our r²SCAN tests, work functions were 0.2 eV too low on average and up to 0.7 (37 faces of 16 crystals), and five elements' mean surface energies within 21% of measurement; compounds' are untested."}, "notes": ["The surface stress is rough: in our test on one face of a metal, it went from 0.8 to 1.9 N/m with the mesh and the thickness.", "The cut breaks 10.7 La–S (2.85 to 2.93 Å) and 5.4 Y–S (2.85 Å) bonds per nm², for the two new faces together.", "The slab's two sides differ, so its energy and stress are their means, and any pair of numbers is in the order of the terminations.", "The slab is bare and stoichiometric. A learned potential (PET-OMat) chose its cut and starting positions, from which r²SCAN relaxed it, with its middle held. A reconstruction may have been missed, and no other thickness was tried."], "values": {"mean_surface_energy_J_per_m2": 1.14, "work_function_eV": [5.53, 3.26], "mean_tensile_surface_stress_averaged_over_directions_N_per_m": -0.3, "outer_atoms_move_out_from_slab_middle_A": [{"S": {"least": -0.16, "greatest": -0.02}}, {"Y": -0.34, "La": {"least": -0.12, "greatest": 0.0}}]}, "structure": {"cell": {"a": 11.382, "b": 11.391, "c": 7.998, "beta": 134.56}, "sites": [["La", "2a", 0, 0, 0], ["La", "4e", 0.25, 0.25, 0], ["Y", "2b", 0, 0.5, 0], ["Y", "2d", 0, 0.5, 0.5], ["Y", "4f", 0.25, 0.25, 0.5], ["S", "4g", 0, 0.2568, 0], ["S", "4h", 0, 0.2569, 0.5], ["S", "4i", 0.2618, 0, 0.5125], ["S", "4i", 0.2652, 0, 0.0164]], "relaxed_in": "r²SCAN", "starting_structure": "a calculated one from the Alexandria database", "slab": {"atoms": 30, "thickness_A": 13.2, "surface_cell": {"a": 8.0, "b": 8.05, "gamma": 60.3}}}, "ground_state": {"method": "r²SCAN", "program": "dft", "energy_above_hull_meV_per_atom": 41, "magnetic_order": "none"}, "notes_on_the_results": {"notes": ["Another cut of this face gives 1.07 J/m², as the mean of its two sides."]}, "run_times": {"this_property": ["The learned potential PET-OMat, first guess at the structure, which DFT may not use (15 atoms): 7 s on 4 vCPUs (Intel Xeon).", "The learned potential PET-OMat, screening and relaxations of candidate slabs, 3 runs (at most 112 atoms): from 31 s (1 face) to 3.6 min (12 faces) on 16 vCPUs, summing to 5.4 min.", "r²SCAN relaxation in a fixed cell, 4 runs (cell with vacuum): from 71 s (30 atoms, 25 k-points, 5 steps) to 5.3 min (60 atoms, 15 k-points, 4 steps) on 16 vCPUs (Intel Xeon), summing to 10 min.", "r²SCAN single point, 8 runs: from 30 s (15 atoms, 490 k-points) to 4.1 min (60 atoms, 28 k-points, cell with vacuum) on 16 vCPUs, summing to 14 min.", "Together these used 8.0 vCPU-hours.", "These runs were for 4 cuts of its faces together."]}}